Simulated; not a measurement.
{"formula": "Mn5Ru3", "space_group": "Cmmm", "property": "Mössbauer parameters", "of": {"nucleus": "99Ru"}, "method": {"name": "r²SCAN", "program": "dft", "known_error": "In our tests its isomer shifts missed 11 measured ones by 0.06 mm/s on average, of a range of 1.9."}, "notes": ["The parameters are for atoms at rest. Velocities are for the γ ray of 89.4 keV. The coupling is eQVzz, for the excited level's tabulated quadrupole moment Q of +231 mb (Stone, IAEA, INDC(NDS)-0833, 2021). A site's number counts its element's sites in the structure's order.", "The hyperfine field rests on the calculated magnetic order, leaves out its orbital and dipolar parts, which can be as large, and isn't given as a value. In our tests on two oxides, with parallel spins, it was 0.9 and 2.9 times the measured one.", "The isomer shift is against Ru metal, from the density at the nucleus by a straight line that is fitted to the measured shifts of 11 sites. Four of those are complex ions, which we calculated in salts of our own choice. We haven't compared this nucleus's calculated couplings with measured ones.", "The gradients are those of the magnetic state, whose order, uneven filling of the orbitals or slight distortion can give a site a gradient or an asymmetry that the structure's symmetry forbids.", "The remaining notes are on the crystal's structure and ground state.", "r²SCAN can give a metal moments that are too large, or that the real one lacks, and can choose the wrong order.", "r²SCAN's large moments on Mn made several metals' volumes over 5% too large in our tests."], "values": {"sites": {"Ru1": {"isomer_shift_mm_per_s": -0.02, "quadrupole_coupling_mm_per_s": 0.13, "Vzz_1e21_V_per_m2": 1.72, "asymmetry": 0.62, "Vzz_axis": "along c", "contact_hyperfine_field_T": null}, "Ru2": {"isomer_shift_mm_per_s": -0.06, "quadrupole_coupling_mm_per_s": -0.18, "Vzz_1e21_V_per_m2": -2.28, "asymmetry": 0.24, "Vzz_axis": "along c", "contact_hyperfine_field_T": null}}, "mean_isomer_shift_mm_per_s": -0.05}, "structure": {"cell": {"a": 7.564, "b": 7.332, "c": 3.901}, "sites": [["Mn", "2a", 0, 0, 0], ["Mn", "4e", 0.25, 0.25, 0], ["Mn", "4h", 0.2694, 0, 0.5], ["Ru", "2b", 0.5, 0, 0], ["Ru", "4j", 0, 0.2285, 0.5]], "relaxed_in": "r²SCAN", "starting_structure": "a calculated one from the Alexandria database"}, "ground_state": {"method": "r²SCAN", "program": "dft", "energy_above_hull_meV_per_atom": 2, "magnetic_order": "ferrimagnetic"}, "notes_on_the_results": {"notes": ["At Ru1 the calculation gives a contact hyperfine field of +3.2 T, counted as positive along the crystal's net spin moment.", "At Ru2 the calculation gives a contact hyperfine field of −12.7 T, counted as positive along the crystal's net spin moment.", "By Löwdin's projections, Ru1's d orbitals hold 7.45 electrons, and dxy + dx²−y² − (dxz + dyz)/2 − dz² is +0.06, with z along the axis of Vzz; Ru2's d orbitals hold 7.54 electrons, and dxy + dx²−y² − (dxz + dyz)/2 − dz² is 0.00, with z along the axis of Vzz. These counts move charge from anions to cations, so they compare only between sites with like neighbours, and to about 0.03 electron. A positive imbalance makes Vzz more positive, but uneven p orbitals, which aren't counted, often outweigh it."]}, "run_times": {"this_property": ["r²SCAN single point with electric field gradients, 2 runs (8 atoms, spin-polarised): 44 s (1,728 k-points) and 95 s (3,584 k-points) on 16 vCPUs (AMD EPYC).", "r²SCAN single point (8 atoms, 800 k-points, spin-polarised): 41 s on 16 vCPUs (Intel Xeon).", "Together these used 48 vCPU-minutes."]}}